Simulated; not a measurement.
{"film": "amorphous In–Ga–Zn oxide (In:Ga:Zn = 1:3:2)", "defect": "one added H", "method": "Plane-wave PAW DFT in VASP 6.6.1, with the potentials In_d, Ga_d_GW, Zn, O and H, at 450 eV, in a periodic amorphous cell of about 72 metal atoms, made self-consistent at the one k-point (¼, ¼, ¼). Each run begins with a rough one in PBEsol, which in a charged cell gives a BRMIX warning, as it starts from neutral atoms. Every run is a single point at a structure that r²SCAN relaxed in our DFT code, in a cell that a learned potential had quenched. A defect's structure is a minimum from a search about one site. It needn't be the lowest there, nor its charge the stable one. The cell has one defect for about 100 O, and a uniform background cancels any charge. Its O are matched to the perfect film's by the least movement, which also names any vacant site, and a distance from the defect is from the nearest of that site and its H. r²SCAN and LAK are meta-GGAs, and HSE06 is a screened hybrid. A quadrupole coupling, as NMR sees it, is C_Q = eQV_zz/h, where V_zz is the largest principal value in size of the electric field gradient at the nucleus, with the atoms at rest and no spin. η is that tensor's asymmetry, from 0 to 1, and near 1 the sign of C_Q means little. Q is 2.85783 for ²H, −25.58 for ¹⁷O, 772 for ¹¹⁵In, 107 for ⁷¹Ga and 122 for ⁶⁷Zn, in mb (Pyykkö, Mol. Phys. 116, 1328, 2018), the last good to 8%. The cores are frozen, so their polarisation is left out. The atoms described are any H, any hydroxyl's O, the nearest metal to any H on metal and, where electrons are trapped, the nearby metal or pair of metals whose spheres gain most s electrons in r²SCAN. Beside an H, those must also match the metals that hold the electrons in our DFT code. If that leaves no O or no metal, the most changed one is added, which is that within 4 Å whose 1s level the defect moves most, up or down. In, Ga and Zn count as bonded to O within 2.65, 2.35 and 2.5 Å, and to H within 2.45, 2.2 and 2.25, and H to O within 1.3.", "film's_making": "The film is modelled by 8 cubic, periodic and stoichiometric cells of 168 atoms, with no surface and no hydrogen of their own. A learned potential cooled each from a melt, at 10 K/ps from 1,900 to 700 K, at no pressure. r²SCAN relaxed the cells to zero pressure, though a cube keeps a shear stress of about 1 GPa, and aged them: it put a vacancy (neutral, and +2) or a proton at each O, or a hydride beside each metal atom, relaxed, undid that and relaxed again, and kept any form that was over 0.04 eV lower with no O–O or metal–metal bond. A wider search can still find lower ones. A sputtered or ALD film isn't made so, and its structure may differ.", "known_errors": "Against PySCF's r²SCAN with all electrons in 11 small molecules, the gradients at In, Ga and Zn were on average 10 to 12% too small with the usual potentials, and 2 to 4% with semicore ones, which free the next s and p shells. With either they were about 4% too small at O, and 3% too large at H. In four cells of amorphous InGaZnO₄, semicore potentials raised In's by 10%, Ga's by 9% and Zn's by 4%. No value here is corrected for that. In five defects' cells with the usual potentials, a cutoff of 600 eV or four k-points moved an element's in r²SCAN by under 1% on average. No larger cell was tried, and no second code has repeated a film.", "lab_check": "Against seven measured couplings of Zn, Ga and O in crystalline oxides and hydroxides, r²SCAN's median miss was 20%, which misses our bar of 15%, LAK's 20% and HSE06's 18%. r²SCAN's were 20 to 26% too small at three Ga, 43% at the one Zn, and up to 17% too large at three O. With semicore potentials, which we tried afterwards, its median miss was 18%. We found none at In or H, or in a film.", "series": "Quadrupole couplings: added H atoms in amorphous In–Ga–Zn oxide (In:Ga:Zn = 1:3:2)", "cell": {"name": "cell 8, site 146", "atoms_with_no_defect": "In12 Ga36 Zn24 O96", "side_Å": 12.84, "film's_density_g/cm³": 5.48}, "charge": "−1", "hydrogen_is": "H on metal", "atoms_within_4_Å_of_the_defect_or_described_below,_by_their_numbers_in_this_cell,_xyz_in_Å": "H 168: 0.00 0.00 0.00; Zn 58: 1.35 1.17 0.31; In 9: -1.49 -0.44 1.19; Zn 54: -0.36 0.20 -1.96; O 81: -1.20 1.78 -1.52; O 138: 2.50 0.02 1.34; O 113: -0.09 -1.06 2.71; O 149: 1.16 -0.78 -2.61; O 140: 1.94 1.60 -1.57; O 111: -1.61 -2.47 0.59; Ga 31: 1.64 -1.38 2.19; O 146: -3.10 -0.05 -0.31; O 130: -1.83 1.30 2.19; O 119: 0.83 2.79 1.19; O 120: 1.58 -2.67 0.86; O 136: -1.36 -1.39 -2.90; Zn 68: -1.11 3.02 1.56; Ga 15: -2.97 1.94 -0.73; Ga 32: 2.73 0.15 -2.48; Zn 48: -3.02 -1.44 -1.71; Ga 40: 0.28 -2.30 -3.15; In 4: 0.00 -3.91 0.43", "about_this_form": ["This form came from a search for H on metal, which usually isn't the lowest at this charge: in r²SCAN a hydroxyl beside a metal–metal bond is often lower.", "The film doesn't go back once this defect is undone, so its changes include a lasting rearrangement."], "nuclei": [{"nucleus": "²H of atom 168", "is": "an H on metal", "neighbours_(and_how_many_O_each_metal_has)": "Zn at 1.82 Å (3 O), In at 1.96 Å (4 O), Zn at 2.00 Å (3 O); nearest O at 2.63 and 2.84 Å", "C_Q_MHz": {"r²SCAN": 0.036, "LAK": 0.037, "HSE06": 0.037}, "η": {"r²SCAN": 0.92, "LAK": 0.93, "HSE06": 0.96}}, {"nucleus": "¹⁷O of atom 81", "is": "the most changed O within 4 Å", "neighbours_(and_how_many_O_each_metal_has)": "Zn at 1.84 Å (3 O), Ga at 1.94 Å (5 O), In at 2.19 Å (6 O)", "from_the_defect_Å": 2.63, "in_the_perfect_film": "Zn at 1.82 Å (3 O), Zn at 1.97 Å (4 O), In at 2.12 Å (5 O)", "moved_from_there_Å": 1.8, "in_the_perfect_film_in_r²SCAN": {"C_Q_MHz": -2.57, "η": 0.75}, "C_Q_MHz": {"r²SCAN": -4.02, "LAK": -3.89, "HSE06": 4.05}, "η": {"r²SCAN": 0.94, "LAK": 0.87, "HSE06": 0.99}}, {"nucleus": "⁶⁷Zn of atom 58", "is": "the nearest metal to an H on metal", "neighbours": "O at 1.91, 1.93 and 2.02 Å; H at 1.82 Å; nearest metal Zn at 3.00 Å", "from_the_defect_Å": 1.82, "in_the_perfect_film": "O at 1.94, 1.94, 1.97 and 2.04 Å; nearest metal Zn at 3.04 Å", "moved_from_there_Å": 0.11, "in_the_perfect_film_in_r²SCAN": {"C_Q_MHz": 14.3, "η": 0.5}, "C_Q_MHz": {"r²SCAN": 21.9, "LAK": 22.0, "HSE06": 22.1}, "η": {"r²SCAN": 0.66, "LAK": 0.66, "HSE06": 0.68}}], "other_atoms_within_4_Å": {"columns": "the atom (and its neighbours), its distance from the defect in Å, C_Q in MHz in the perfect film in r²SCAN, the same here in r²SCAN, LAK and HSE06, and η here in r²SCAN", "rows": ["In 9 (4 O and 1 H, was 5 O) 1.96 256 286 282 303 0.88", "Zn 54 (3 O and 1 H, was 3 O) 2.00 46.1 -42.7 -43.0 -44.7 0.58", "O 138 (GaZn2) 2.84 4.48 4.73 4.36 4.91 0.37", "O 113 (InGa2) 2.91 5.44 5.30 4.86 5.56 0.45", "O 149 (Ga2Zn) 2.96 4.73 4.96 4.47 5.21 0.71", "O 140 (Ga2Zn) 2.97 5.63 5.72 5.37 5.86 0.48", "O 111 (In2Ga) 3.01 4.88 4.94 4.59 5.19 0.48", "Ga 31 (4 O) 3.06 -7.7 8.3 8.2 8.5 0.94", "O 146 (In2GaZn) 3.12 -2.90 2.53 2.42 2.61 0.58", "O 130 (InZn2) 3.13 5.56 6.12 5.71 6.34 0.32", "O 119 (GaZn2) 3.14 4.50 5.12 4.76 5.26 0.53", "O 120 (InGaZn) 3.22 4.97 5.10 4.69 5.31 0.49", "O 136 (InGaZn2) 3.49 3.42 3.32 3.15 3.42 0.58", "Zn 68 (4 O) 3.57 24.8 26.3 26.6 26.3 0.35", "Ga 15 (5 O, was 4 O) 3.62 -26.6 19.4 19.5 20.0 0.52", "Ga 32 (4 O) 3.69 11.3 13.5 13.5 14.0 0.67", "Zn 48 (4 O) 3.76 23.3 14.2 14.5 14.5 0.72", "Ga 40 (4 O) 3.91 18.3 16.9 16.9 17.5 0.35", "In 4 (6 O) 3.93 254 210 208 222 0.76"]}, "run_times": ["r²SCAN ground state, with core levels and field gradients, in VASP, 2 runs (168 to 169 atoms): 535 to 898 s each on 16 vCPUs (AMD EPYC, Intel Xeon).", "LAK ground state, with core levels and field gradients, in VASP (169 atoms): 806 s on 16 vCPUs (AMD EPYC).", "HSE06 ground state, with core levels and field gradients, in VASP (169 atoms): 4,145 s on 16 vCPUs (AMD EPYC)."]}